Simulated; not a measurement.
{"series": "on α-cristobalite SiO₂(101) with 4.9 single silanols per nm²: first MCl₄ binds at O–H and loses Cl as HCl; and in this step N₂H₄ replaces the grafted group's Cl with NHNH₂, releasing HCl", "what_changes": "the central atom M", "about": "These values are gathered from the members' own records, and the series may have further members that aren't given here. A pair of members is compared in the methods that have both. The methods disagree on it if two put it in opposite orders, each by more than any stated margin, and it's otherwise too close to tell if one is within that margin. Signs are counted likewise. A percentage is null where the mean size is within the margin. Agreement between methods doesn't show that they're right.", "quantities": [{"quantity": "the barrier from the lowest earlier minimum on the surface to the saddle, in eV", "methods_and_checks": [{"for": ["Si"], "about": "Plane-wave PAW DFT on slabs in VASP 6.6.1, with no zero-point terms. A learned potential proposed the structures, r²SCAN+rVV10 converged them, and any other method is a single point on those. This sort of step missed our check against measurements. Against 4 measured apparent activation energies, of silanes with silica's OH and of water with Al–CH₃, with zero-point terms added, r²SCAN+rVV10 was off by 0.27 eV on average (31% of their mean size), and too low in 2. On the same structures the error was 0.26 eV (30%) in HSE06-D3(BJ), 0.28 eV (33%) in rev-vdW-DF2, 0.48 eV (56%) in RPBE. Of 5 differences over 0.3 eV between those cases, r²SCAN+rVV10 had the right sign in 3, and was off by 0.45 eV (55%) on average. One reference was measured in supercritical CO₂, and one is our slope through two measured rates. No barrier of a metal precursor, or on a nitride, was checked. As a rough test of energies, one molecule's ligand exchanges in r²SCAN+rVV10 released this share of a whole cycle's measured heat, which includes the film's condensation: 72% for Al₂O₃. These checks, and any counts of repeated searches, are from calculations in our DFT code, another code. On our DFT code's structures for 81 cases, VASP's barriers and energies differed from that code's by a mean 0.016 eV in r²SCAN+rVV10 (1.4% of their mean size), by 0.009 eV or less in HSE06-D3(BJ) and RPBE (under 1%), and by 0.031 eV in rev-vdW-DF2 (3%). In the 38 quickest of 64 cases that were repeated whole, r²SCAN+rVV10's values differed by a median 0.013 eV (1%). But three of those searches ended with another path or site, and had values up to fourfold, or 1.5 eV, apart. RPBE has no dispersion term, so can put a state that dispersion binds, as it does a large adsorbed molecule, far too high. The methods' agreement is therefore also counted without it. A value “on a cluster” is a hybrid's on the slab, corrected to the named method on a cluster that is cut from it, and so isn't independent of that hybrid's."}, {"for": ["Zr"], "about": "Plane-wave PAW DFT on slabs in VASP 6.6.1, with no zero-point terms. A learned potential proposed the structures, r²SCAN+rVV10 converged them, and any other method is a single point on those. This sort of step missed our check against measurements. Against 4 measured apparent activation energies, of silanes with silica's OH and of water with Al–CH₃, with zero-point terms added, r²SCAN+rVV10 was off by 0.27 eV on average (31% of their mean size), and too low in 2. On the same structures the error was 0.26 eV (30%) in HSE06-D3(BJ), 0.28 eV (33%) in rev-vdW-DF2, 0.48 eV (56%) in RPBE. Of 5 differences over 0.3 eV between those cases, r²SCAN+rVV10 had the right sign in 3, and was off by 0.45 eV (55%) on average. One reference was measured in supercritical CO₂, and one is our slope through two measured rates. No barrier of a metal precursor, or on a nitride, was checked. As a rough test of energies, one molecule's ligand exchanges in r²SCAN+rVV10 released this share of a whole cycle's measured heat, which includes the film's condensation: 72% for Al₂O₃. These checks, and any counts of repeated searches, are from calculations in our DFT code, another code. On our DFT code's structures for 81 cases, VASP's barriers and energies differed from that code's by a mean 0.016 eV in r²SCAN+rVV10 (1.4% of their mean size), by 0.009 eV or less in HSE06-D3(BJ) and RPBE (under 1%), and by 0.031 eV in rev-vdW-DF2 (3%). In the 38 quickest of 64 cases that were repeated whole, r²SCAN+rVV10's values differed by a median 0.013 eV (1%). But three of those searches ended with another path or site, and had values up to fourfold, or 1.5 eV, apart. RPBE has no dispersion term, so can put a state that dispersion binds, as it does a large adsorbed molecule, far too high. The methods' agreement is therefore also counted without it."}], "members": [{"member": "Si", "note": "Its own record lists a doubt.", "r²SCAN+rVV10": 0.7, "CCSD(T) on a cluster": 0.97, "HSE06-D3(BJ)": 0.78, "rev-vdW-DF2": 0.69, "RPBE": 0.86, "ωB97M-V on a cluster": 0.95}, {"member": "Zr", "note": "Its own record lists a doubt. Its saddle is very loose, or another motion's.", "r²SCAN+rVV10": 1.51, "HSE06-D3(BJ)": 1.54, "rev-vdW-DF2": 1.48, "RPBE": 1.54}], "agreement": {"margin": 0.03, "all methods but CCSD(T) on a cluster and RPBE and ωB97M-V on a cluster": {"on_each_member's_sign": {"agree": 2, "disagree": 0}, "on_each_pair's_order": {"agree": 1, "disagree": 0}}, "all methods": {"on_each_member's_sign": {"agree": 2, "disagree": 0}, "on_each_pair's_order": {"agree": 1, "disagree": 0}}, "HSE06-D3(BJ) against r²SCAN+rVV10": {"on_each_member's_sign": {"agree": 2, "disagree": 0}, "on_each_pair's_order": {"agree": 1, "disagree": 0}, "mean_difference": 0.055, "mean_absolute_difference_as_percent_of_the_mean_size": 5.0, "mean_absolute_difference_in_changes_between_members_as_percent_of_their_mean_size": 6.2}, "rev-vdW-DF2 against r²SCAN+rVV10": {"on_each_member's_sign": {"agree": 2, "disagree": 0}, "on_each_pair's_order": {"agree": 1, "disagree": 0}, "mean_difference": -0.02, "mean_absolute_difference_as_percent_of_the_mean_size": 1.8, "mean_absolute_difference_in_changes_between_members_as_percent_of_their_mean_size": 2.5}, "RPBE against r²SCAN+rVV10": {"on_each_member's_sign": {"agree": 2, "disagree": 0}, "on_each_pair's_order": {"agree": 1, "disagree": 0}, "mean_difference": 0.095, "mean_absolute_difference_as_percent_of_the_mean_size": 8.6, "mean_absolute_difference_in_changes_between_members_as_percent_of_their_mean_size": 16.0}}}, {"quantity": "the largest rise on the whole way from the reactants to the products, any desorption included, in eV", "methods_and_checks": [{"for": ["Si"], "about": "Plane-wave PAW DFT on slabs in VASP 6.6.1, with no zero-point terms. A learned potential proposed the structures, r²SCAN+rVV10 converged them, and any other method is a single point on those. This sort of step missed our check against measurements. Against 4 measured apparent activation energies, of silanes with silica's OH and of water with Al–CH₃, with zero-point terms added, r²SCAN+rVV10 was off by 0.27 eV on average (31% of their mean size), and too low in 2. On the same structures the error was 0.26 eV (30%) in HSE06-D3(BJ), 0.28 eV (33%) in rev-vdW-DF2, 0.48 eV (56%) in RPBE. Of 5 differences over 0.3 eV between those cases, r²SCAN+rVV10 had the right sign in 3, and was off by 0.45 eV (55%) on average. One reference was measured in supercritical CO₂, and one is our slope through two measured rates. No barrier of a metal precursor, or on a nitride, was checked. As a rough test of energies, one molecule's ligand exchanges in r²SCAN+rVV10 released this share of a whole cycle's measured heat, which includes the film's condensation: 72% for Al₂O₃. These checks, and any counts of repeated searches, are from calculations in our DFT code, another code. On our DFT code's structures for 81 cases, VASP's barriers and energies differed from that code's by a mean 0.016 eV in r²SCAN+rVV10 (1.4% of their mean size), by 0.009 eV or less in HSE06-D3(BJ) and RPBE (under 1%), and by 0.031 eV in rev-vdW-DF2 (3%). In the 38 quickest of 64 cases that were repeated whole, r²SCAN+rVV10's values differed by a median 0.013 eV (1%). But three of those searches ended with another path or site, and had values up to fourfold, or 1.5 eV, apart. RPBE has no dispersion term, so can put a state that dispersion binds, as it does a large adsorbed molecule, far too high. The methods' agreement is therefore also counted without it. A value “on a cluster” is a hybrid's on the slab, corrected to the named method on a cluster that is cut from it, and so isn't independent of that hybrid's."}, {"for": ["Zr"], "about": "Plane-wave PAW DFT on slabs in VASP 6.6.1, with no zero-point terms. A learned potential proposed the structures, r²SCAN+rVV10 converged them, and any other method is a single point on those. This sort of step missed our check against measurements. Against 4 measured apparent activation energies, of silanes with silica's OH and of water with Al–CH₃, with zero-point terms added, r²SCAN+rVV10 was off by 0.27 eV on average (31% of their mean size), and too low in 2. On the same structures the error was 0.26 eV (30%) in HSE06-D3(BJ), 0.28 eV (33%) in rev-vdW-DF2, 0.48 eV (56%) in RPBE. Of 5 differences over 0.3 eV between those cases, r²SCAN+rVV10 had the right sign in 3, and was off by 0.45 eV (55%) on average. One reference was measured in supercritical CO₂, and one is our slope through two measured rates. No barrier of a metal precursor, or on a nitride, was checked. As a rough test of energies, one molecule's ligand exchanges in r²SCAN+rVV10 released this share of a whole cycle's measured heat, which includes the film's condensation: 72% for Al₂O₃. These checks, and any counts of repeated searches, are from calculations in our DFT code, another code. On our DFT code's structures for 81 cases, VASP's barriers and energies differed from that code's by a mean 0.016 eV in r²SCAN+rVV10 (1.4% of their mean size), by 0.009 eV or less in HSE06-D3(BJ) and RPBE (under 1%), and by 0.031 eV in rev-vdW-DF2 (3%). In the 38 quickest of 64 cases that were repeated whole, r²SCAN+rVV10's values differed by a median 0.013 eV (1%). But three of those searches ended with another path or site, and had values up to fourfold, or 1.5 eV, apart. RPBE has no dispersion term, so can put a state that dispersion binds, as it does a large adsorbed molecule, far too high. The methods' agreement is therefore also counted without it."}], "members": [{"member": "Si", "note": "Its own record lists a doubt.", "r²SCAN+rVV10": 1.03, "CCSD(T) on a cluster": 1.01, "HSE06-D3(BJ)": 1.04, "rev-vdW-DF2": 0.99, "RPBE": 0.86, "ωB97M-V on a cluster": 1.03}, {"member": "Zr", "note": "Its own record lists a doubt.", "r²SCAN+rVV10": 2.1, "HSE06-D3(BJ)": 2.01, "rev-vdW-DF2": 1.98, "RPBE": 1.54}], "agreement": {"margin": 0.03, "all methods but CCSD(T) on a cluster and RPBE and ωB97M-V on a cluster": {"on_each_member's_sign": {"agree": 2, "disagree": 0}, "on_each_pair's_order": {"agree": 1, "disagree": 0}}, "all methods": {"on_each_member's_sign": {"agree": 2, "disagree": 0}, "on_each_pair's_order": {"agree": 1, "disagree": 0}}, "HSE06-D3(BJ) against r²SCAN+rVV10": {"on_each_member's_sign": {"agree": 2, "disagree": 0}, "on_each_pair's_order": {"agree": 1, "disagree": 0}, "mean_difference": -0.04, "mean_absolute_difference_as_percent_of_the_mean_size": 3.2, "mean_absolute_difference_in_changes_between_members_as_percent_of_their_mean_size": 9.3}, "rev-vdW-DF2 against r²SCAN+rVV10": {"on_each_member's_sign": {"agree": 2, "disagree": 0}, "on_each_pair's_order": {"agree": 1, "disagree": 0}, "mean_difference": -0.08, "mean_absolute_difference_as_percent_of_the_mean_size": 5.1, "mean_absolute_difference_in_changes_between_members_as_percent_of_their_mean_size": 7.5}, "RPBE against r²SCAN+rVV10": {"on_each_member's_sign": {"agree": 2, "disagree": 0}, "on_each_pair's_order": {"agree": 1, "disagree": 0}, "mean_difference": -0.365, "mean_absolute_difference_as_percent_of_the_mean_size": 23.3, "mean_absolute_difference_in_changes_between_members_as_percent_of_their_mean_size": 36.4}}}, {"quantity": "the saddle's energy from the gas, in eV", "methods_and_checks": [{"for": ["Si"], "about": "Plane-wave PAW DFT on slabs in VASP 6.6.1, with no zero-point terms. A learned potential proposed the structures, r²SCAN+rVV10 converged them, and any other method is a single point on those. This sort of step missed our check against measurements. Against 4 measured apparent activation energies, of silanes with silica's OH and of water with Al–CH₃, with zero-point terms added, r²SCAN+rVV10 was off by 0.27 eV on average (31% of their mean size), and too low in 2. On the same structures the error was 0.26 eV (30%) in HSE06-D3(BJ), 0.28 eV (33%) in rev-vdW-DF2, 0.48 eV (56%) in RPBE. Of 5 differences over 0.3 eV between those cases, r²SCAN+rVV10 had the right sign in 3, and was off by 0.45 eV (55%) on average. One reference was measured in supercritical CO₂, and one is our slope through two measured rates. No barrier of a metal precursor, or on a nitride, was checked. As a rough test of energies, one molecule's ligand exchanges in r²SCAN+rVV10 released this share of a whole cycle's measured heat, which includes the film's condensation: 72% for Al₂O₃. These checks, and any counts of repeated searches, are from calculations in our DFT code, another code. On our DFT code's structures for 81 cases, VASP's barriers and energies differed from that code's by a mean 0.016 eV in r²SCAN+rVV10 (1.4% of their mean size), by 0.009 eV or less in HSE06-D3(BJ) and RPBE (under 1%), and by 0.031 eV in rev-vdW-DF2 (3%). In the 38 quickest of 64 cases that were repeated whole, r²SCAN+rVV10's values differed by a median 0.013 eV (1%). But three of those searches ended with another path or site, and had values up to fourfold, or 1.5 eV, apart. RPBE has no dispersion term, so can put a state that dispersion binds, as it does a large adsorbed molecule, far too high. The methods' agreement is therefore also counted without it. A value “on a cluster” is a hybrid's on the slab, corrected to the named method on a cluster that is cut from it, and so isn't independent of that hybrid's."}, {"for": ["Zr"], "about": "Plane-wave PAW DFT on slabs in VASP 6.6.1, with no zero-point terms. A learned potential proposed the structures, r²SCAN+rVV10 converged them, and any other method is a single point on those. This sort of step missed our check against measurements. Against 4 measured apparent activation energies, of silanes with silica's OH and of water with Al–CH₃, with zero-point terms added, r²SCAN+rVV10 was off by 0.27 eV on average (31% of their mean size), and too low in 2. On the same structures the error was 0.26 eV (30%) in HSE06-D3(BJ), 0.28 eV (33%) in rev-vdW-DF2, 0.48 eV (56%) in RPBE. Of 5 differences over 0.3 eV between those cases, r²SCAN+rVV10 had the right sign in 3, and was off by 0.45 eV (55%) on average. One reference was measured in supercritical CO₂, and one is our slope through two measured rates. No barrier of a metal precursor, or on a nitride, was checked. As a rough test of energies, one molecule's ligand exchanges in r²SCAN+rVV10 released this share of a whole cycle's measured heat, which includes the film's condensation: 72% for Al₂O₃. These checks, and any counts of repeated searches, are from calculations in our DFT code, another code. On our DFT code's structures for 81 cases, VASP's barriers and energies differed from that code's by a mean 0.016 eV in r²SCAN+rVV10 (1.4% of their mean size), by 0.009 eV or less in HSE06-D3(BJ) and RPBE (under 1%), and by 0.031 eV in rev-vdW-DF2 (3%). In the 38 quickest of 64 cases that were repeated whole, r²SCAN+rVV10's values differed by a median 0.013 eV (1%). But three of those searches ended with another path or site, and had values up to fourfold, or 1.5 eV, apart. RPBE has no dispersion term, so can put a state that dispersion binds, as it does a large adsorbed molecule, far too high. The methods' agreement is therefore also counted without it."}], "members": [{"member": "Si", "note": "Its own record lists a doubt.", "r²SCAN+rVV10": -0.32, "CCSD(T) on a cluster": -0.02, "HSE06-D3(BJ)": -0.21, "rev-vdW-DF2": -0.28, "RPBE": 0.38, "ωB97M-V on a cluster": -0.04}, {"member": "Zr", "note": "Its own record lists a doubt. Its saddle is very loose, or another motion's.", "r²SCAN+rVV10": 0.06, "HSE06-D3(BJ)": 0.18, "rev-vdW-DF2": 0.13, "RPBE": 0.85}], "agreement": {"margin": 0.03, "all methods but CCSD(T) on a cluster and RPBE and ωB97M-V on a cluster": {"on_each_member's_sign": {"agree": 2, "disagree": 0}, "on_each_pair's_order": {"agree": 1, "disagree": 0}}, "all methods": {"on_each_member's_sign": {"agree": 1, "disagree": 1}, "on_each_pair's_order": {"agree": 1, "disagree": 0}}, "HSE06-D3(BJ) against r²SCAN+rVV10": {"on_each_member's_sign": {"agree": 2, "disagree": 0}, "on_each_pair's_order": {"agree": 1, "disagree": 0}, "mean_difference": 0.115, "mean_absolute_difference_as_percent_of_the_mean_size": 60.5, "mean_absolute_difference_in_changes_between_members_as_percent_of_their_mean_size": 2.6}, "rev-vdW-DF2 against r²SCAN+rVV10": {"on_each_member's_sign": {"agree": 2, "disagree": 0}, "on_each_pair's_order": {"agree": 1, "disagree": 0}, "mean_difference": 0.055, "mean_absolute_difference_as_percent_of_the_mean_size": 28.9, "mean_absolute_difference_in_changes_between_members_as_percent_of_their_mean_size": 7.9}, "RPBE against r²SCAN+rVV10": {"on_each_member's_sign": {"agree": 1, "disagree": 1}, "on_each_pair's_order": {"agree": 1, "disagree": 0}, "mean_difference": 0.745, "mean_absolute_difference_as_percent_of_the_mean_size": 392.1, "mean_absolute_difference_in_changes_between_members_as_percent_of_their_mean_size": 23.7}}}, {"quantity": "the adsorption energy, in eV", "methods_and_checks": [{"for": ["Si"], "about": "Plane-wave PAW DFT on slabs in VASP 6.6.1, with no zero-point terms. A learned potential proposed the structures, r²SCAN+rVV10 converged them, and any other method is a single point on those. This sort of step missed our check against measurements. Against 4 measured apparent activation energies, of silanes with silica's OH and of water with Al–CH₃, with zero-point terms added, r²SCAN+rVV10 was off by 0.27 eV on average (31% of their mean size), and too low in 2. On the same structures the error was 0.26 eV (30%) in HSE06-D3(BJ), 0.28 eV (33%) in rev-vdW-DF2, 0.48 eV (56%) in RPBE. Of 5 differences over 0.3 eV between those cases, r²SCAN+rVV10 had the right sign in 3, and was off by 0.45 eV (55%) on average. One reference was measured in supercritical CO₂, and one is our slope through two measured rates. No barrier of a metal precursor, or on a nitride, was checked. As a rough test of energies, one molecule's ligand exchanges in r²SCAN+rVV10 released this share of a whole cycle's measured heat, which includes the film's condensation: 72% for Al₂O₃. These checks, and any counts of repeated searches, are from calculations in our DFT code, another code. On our DFT code's structures for 81 cases, VASP's barriers and energies differed from that code's by a mean 0.016 eV in r²SCAN+rVV10 (1.4% of their mean size), by 0.009 eV or less in HSE06-D3(BJ) and RPBE (under 1%), and by 0.031 eV in rev-vdW-DF2 (3%). In the 38 quickest of 64 cases that were repeated whole, r²SCAN+rVV10's values differed by a median 0.013 eV (1%). But three of those searches ended with another path or site, and had values up to fourfold, or 1.5 eV, apart. RPBE has no dispersion term, so can put a state that dispersion binds, as it does a large adsorbed molecule, far too high. The methods' agreement is therefore also counted without it. A value “on a cluster” is a hybrid's on the slab, corrected to the named method on a cluster that is cut from it, and so isn't independent of that hybrid's."}, {"for": ["Zr"], "about": "Plane-wave PAW DFT on slabs in VASP 6.6.1, with no zero-point terms. A learned potential proposed the structures, r²SCAN+rVV10 converged them, and any other method is a single point on those. This sort of step missed our check against measurements. Against 4 measured apparent activation energies, of silanes with silica's OH and of water with Al–CH₃, with zero-point terms added, r²SCAN+rVV10 was off by 0.27 eV on average (31% of their mean size), and too low in 2. On the same structures the error was 0.26 eV (30%) in HSE06-D3(BJ), 0.28 eV (33%) in rev-vdW-DF2, 0.48 eV (56%) in RPBE. Of 5 differences over 0.3 eV between those cases, r²SCAN+rVV10 had the right sign in 3, and was off by 0.45 eV (55%) on average. One reference was measured in supercritical CO₂, and one is our slope through two measured rates. No barrier of a metal precursor, or on a nitride, was checked. As a rough test of energies, one molecule's ligand exchanges in r²SCAN+rVV10 released this share of a whole cycle's measured heat, which includes the film's condensation: 72% for Al₂O₃. These checks, and any counts of repeated searches, are from calculations in our DFT code, another code. On our DFT code's structures for 81 cases, VASP's barriers and energies differed from that code's by a mean 0.016 eV in r²SCAN+rVV10 (1.4% of their mean size), by 0.009 eV or less in HSE06-D3(BJ) and RPBE (under 1%), and by 0.031 eV in rev-vdW-DF2 (3%). In the 38 quickest of 64 cases that were repeated whole, r²SCAN+rVV10's values differed by a median 0.013 eV (1%). But three of those searches ended with another path or site, and had values up to fourfold, or 1.5 eV, apart. RPBE has no dispersion term, so can put a state that dispersion binds, as it does a large adsorbed molecule, far too high. The methods' agreement is therefore also counted without it."}], "members": [{"member": "Si", "note": "Its own record lists a doubt.", "r²SCAN+rVV10": -1.01, "CCSD(T) on a cluster": -0.99, "HSE06-D3(BJ)": -0.99, "rev-vdW-DF2": -0.97, "RPBE": -0.48, "ωB97M-V on a cluster": -0.99}, {"member": "Zr", "note": "Its own record lists a doubt.", "r²SCAN+rVV10": -1.45, "HSE06-D3(BJ)": -1.35, "rev-vdW-DF2": -1.35, "RPBE": -0.69}], "agreement": {"margin": 0.03, "all methods but CCSD(T) on a cluster and RPBE and ωB97M-V on a cluster": {"on_each_member's_sign": {"agree": 2, "disagree": 0}, "on_each_pair's_order": {"agree": 1, "disagree": 0}}, "all methods": {"on_each_member's_sign": {"agree": 2, "disagree": 0}, "on_each_pair's_order": {"agree": 1, "disagree": 0}}, "HSE06-D3(BJ) against r²SCAN+rVV10": {"on_each_member's_sign": {"agree": 2, "disagree": 0}, "on_each_pair's_order": {"agree": 1, "disagree": 0}, "mean_difference": 0.06, "mean_absolute_difference_as_percent_of_the_mean_size": 4.9, "mean_absolute_difference_in_changes_between_members_as_percent_of_their_mean_size": 18.2}, "rev-vdW-DF2 against r²SCAN+rVV10": {"on_each_member's_sign": {"agree": 2, "disagree": 0}, "on_each_pair's_order": {"agree": 1, "disagree": 0}, "mean_difference": 0.07, "mean_absolute_difference_as_percent_of_the_mean_size": 5.7, "mean_absolute_difference_in_changes_between_members_as_percent_of_their_mean_size": 13.6}, "RPBE against r²SCAN+rVV10": {"on_each_member's_sign": {"agree": 2, "disagree": 0}, "on_each_pair's_order": {"agree": 1, "disagree": 0}, "mean_difference": 0.645, "mean_absolute_difference_as_percent_of_the_mean_size": 52.4, "mean_absolute_difference_in_changes_between_members_as_percent_of_their_mean_size": 52.3}}}, {"quantity": "the reaction energy, in eV", "methods_and_checks": [{"for": ["Si"], "about": "Plane-wave PAW DFT on slabs in VASP 6.6.1, with no zero-point terms. A learned potential proposed the structures, r²SCAN+rVV10 converged them, and any other method is a single point on those. This sort of step missed our check against measurements. Against 4 measured apparent activation energies, of silanes with silica's OH and of water with Al–CH₃, with zero-point terms added, r²SCAN+rVV10 was off by 0.27 eV on average (31% of their mean size), and too low in 2. On the same structures the error was 0.26 eV (30%) in HSE06-D3(BJ), 0.28 eV (33%) in rev-vdW-DF2, 0.48 eV (56%) in RPBE. Of 5 differences over 0.3 eV between those cases, r²SCAN+rVV10 had the right sign in 3, and was off by 0.45 eV (55%) on average. One reference was measured in supercritical CO₂, and one is our slope through two measured rates. No barrier of a metal precursor, or on a nitride, was checked. As a rough test of energies, one molecule's ligand exchanges in r²SCAN+rVV10 released this share of a whole cycle's measured heat, which includes the film's condensation: 72% for Al₂O₃. These checks, and any counts of repeated searches, are from calculations in our DFT code, another code. On our DFT code's structures for 81 cases, VASP's barriers and energies differed from that code's by a mean 0.016 eV in r²SCAN+rVV10 (1.4% of their mean size), by 0.009 eV or less in HSE06-D3(BJ) and RPBE (under 1%), and by 0.031 eV in rev-vdW-DF2 (3%). In the 38 quickest of 64 cases that were repeated whole, r²SCAN+rVV10's values differed by a median 0.013 eV (1%). But three of those searches ended with another path or site, and had values up to fourfold, or 1.5 eV, apart. RPBE has no dispersion term, so can put a state that dispersion binds, as it does a large adsorbed molecule, far too high. The methods' agreement is therefore also counted without it. A value “on a cluster” is a hybrid's on the slab, corrected to the named method on a cluster that is cut from it, and so isn't independent of that hybrid's."}, {"for": ["Zr"], "about": "Plane-wave PAW DFT on slabs in VASP 6.6.1, with no zero-point terms. A learned potential proposed the structures, r²SCAN+rVV10 converged them, and any other method is a single point on those. This sort of step missed our check against measurements. Against 4 measured apparent activation energies, of silanes with silica's OH and of water with Al–CH₃, with zero-point terms added, r²SCAN+rVV10 was off by 0.27 eV on average (31% of their mean size), and too low in 2. On the same structures the error was 0.26 eV (30%) in HSE06-D3(BJ), 0.28 eV (33%) in rev-vdW-DF2, 0.48 eV (56%) in RPBE. Of 5 differences over 0.3 eV between those cases, r²SCAN+rVV10 had the right sign in 3, and was off by 0.45 eV (55%) on average. One reference was measured in supercritical CO₂, and one is our slope through two measured rates. No barrier of a metal precursor, or on a nitride, was checked. As a rough test of energies, one molecule's ligand exchanges in r²SCAN+rVV10 released this share of a whole cycle's measured heat, which includes the film's condensation: 72% for Al₂O₃. These checks, and any counts of repeated searches, are from calculations in our DFT code, another code. On our DFT code's structures for 81 cases, VASP's barriers and energies differed from that code's by a mean 0.016 eV in r²SCAN+rVV10 (1.4% of their mean size), by 0.009 eV or less in HSE06-D3(BJ) and RPBE (under 1%), and by 0.031 eV in rev-vdW-DF2 (3%). In the 38 quickest of 64 cases that were repeated whole, r²SCAN+rVV10's values differed by a median 0.013 eV (1%). But three of those searches ended with another path or site, and had values up to fourfold, or 1.5 eV, apart. RPBE has no dispersion term, so can put a state that dispersion binds, as it does a large adsorbed molecule, far too high. The methods' agreement is therefore also counted without it."}], "members": [{"member": "Si", "note": "Its own record lists a doubt.", "r²SCAN+rVV10": -0.19, "HSE06-D3(BJ)": -0.15, "rev-vdW-DF2": -0.18, "RPBE": 0.09}, {"member": "Zr", "note": "Its own record lists a doubt.", "r²SCAN+rVV10": 0.23, "HSE06-D3(BJ)": 0.26, "rev-vdW-DF2": 0.23, "RPBE": 0.43}], "agreement": {"margin": 0.03, "all methods but RPBE": {"on_each_member's_sign": {"agree": 2, "disagree": 0}, "on_each_pair's_order": {"agree": 1, "disagree": 0}}, "all methods": {"on_each_member's_sign": {"agree": 1, "disagree": 1}, "on_each_pair's_order": {"agree": 1, "disagree": 0}}, "HSE06-D3(BJ) against r²SCAN+rVV10": {"on_each_member's_sign": {"agree": 2, "disagree": 0}, "on_each_pair's_order": {"agree": 1, "disagree": 0}, "mean_difference": 0.035, "mean_absolute_difference_as_percent_of_the_mean_size": 16.7, "mean_absolute_difference_in_changes_between_members_as_percent_of_their_mean_size": 2.4}, "rev-vdW-DF2 against r²SCAN+rVV10": {"on_each_member's_sign": {"agree": 2, "disagree": 0}, "on_each_pair's_order": {"agree": 1, "disagree": 0}, "mean_difference": 0.005, "mean_absolute_difference_as_percent_of_the_mean_size": 2.4, "mean_absolute_difference_in_changes_between_members_as_percent_of_their_mean_size": 2.4}, "RPBE against r²SCAN+rVV10": {"on_each_member's_sign": {"agree": 1, "disagree": 1}, "on_each_pair's_order": {"agree": 1, "disagree": 0}, "mean_difference": 0.24, "mean_absolute_difference_as_percent_of_the_mean_size": 114.3, "mean_absolute_difference_in_changes_between_members_as_percent_of_their_mean_size": 19.0}}}]}